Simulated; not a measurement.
{"formula": "Fe3Pt5", "space_group": "Cmmm", "property": "magnetic moments under pressure", "method": {"name": "r²SCAN, from cells of slightly less and more volume with the shape and atoms relaxed, at 0 K", "program": "dft", "known_error": "In our tests of r²SCAN on three strongly magnetic metals, the net moment's fall with pressure was within 12% of the measured one in two of them, but three times too small in YFe₂, and in 29 crystals whose d ln m/d ln V was 1 or more, another meta-GGA found no magnetic order in half, and typically differed by a factor of two in the rest."}, "notes": ["The values leave out spin–orbit coupling.", "The remaining notes are on the crystal's structure and ground state.", "r²SCAN puts the magnetic metals Cr, Fe and Co too low in energy beside many of their compounds, so one that has been made can seem unstable, most of all where that element is among its competing phases.", "r²SCAN can give a metal moments that are too large, or that the real one lacks, and can choose the wrong order."], "values": {"log_moment_slope_with_log_volume": 0.37, "hydrostatic_bulk_modulus_GPa": 229}, "structure": {"cell": {"a": 7.648, "b": 7.756, "c": 3.862}, "sites": [["Fe", "2a", 0, 0, 0], ["Fe", "4j", 0, 0.2541, 0.5], ["Pt", "2b", 0.5, 0, 0], ["Pt", "4e", 0.25, 0.25, 0], ["Pt", "4h", 0.235, 0, 0.5]], "relaxed_in": "r²SCAN", "starting_structure": "a calculated one from the Alexandria database"}, "ground_state": {"method": "r²SCAN", "program": "dft", "energy_above_hull_meV_per_atom": 1, "magnetic_order": "antiferromagnetic"}, "notes_on_the_results": {"notes": ["With 2% less and more volume (steps of 0.02 in ln V), and the shape and atoms relaxed, in the same magnetic order, the pressure changes by +4.81 and −4.36 GPa, which is a bulk modulus of 229 GPa. Each 1% of volume changes a by 0.35%, b by 0.31% and c by 0.34%.", "The integral of the spin density's size, which is 1.47 μB per atom, changes by −0.76% when squeezed and by +0.72% when stretched, so d ln m/d ln V is 0.37."]}, "run_times": {"this_property": ["r²SCAN relaxation in a fixed cell, 7 runs (16 atoms, 360 k-points, spin-polarised): from 49 s (2 steps) to 95 s (3 steps) on 16 vCPUs (AMD EPYC), summing to 7.8 min."]}}